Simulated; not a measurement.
{"formula": "Y2FeCrO6", "space_group": "P2_1/c", "property": "lattice thermal conductivity", "of": {"temperature_K": 300}, "method": {"name": "the phonons' Boltzmann equation with three-phonon, four-phonon and isotope scattering but none by spins, and wave-like tunnelling between branches, on forces from r²SCAN+U", "program": "The DFT code, phono3py 4.13 and FourPhonon 1.3, with our own scripts for the force constants", "known_error": "In our test of r²SCAN near 300 K on 44 crystals that are bonded in three dimensions, it lay typically 13% above single crystals' measured values and 50% above polycrystals', and one in ten was off by a factor of 2. None of those was a metal or a magnet, or held hydrogen."}, "notes": ["The crystal is taken as perfectly ordered, and any mixing of its elements on one kind of site, as in a solid solution, would usually lower the conductivity, and greatly if their masses differ widely.", "The conductivity is a mean over directions, for the perfect lattice as it is at 0 K, whether or not that survives to this temperature.", "The force constants were fitted to the forces in 70 randomly displaced supercells, with Born charges found by perturbation theory with PBEsol+U, on the crystal as relaxed in that, with a U of 2.8 eV on Cr and 3.5 eV on Fe.", "The forces are those of the ferrimagnetic state that was calculated, at 0 K. Heat that the spins carry is left out, and so is their scattering of phonons. That scattering would lower the lattice's part, above all where the spins are disordered. In our test at 300 K, MnF₂, MnO and MnTe, and NiO and Fe₂O₃ with a U, came out at 0.7 to 1.4 times their measured conductivities, but Cr₂O₃ at 3.4 times.", "The strongest bonds set the cubic forces' share, which says little of a loosely held atom.", "The carriers' medians are weighted by the heat that each mode carries, and that of the free path needn't be the product of the other two. These medians follow whichever modes still carry the heat, so more scattering can raise them.", "Branches are counted from the lowest at each wavevector.", "The phonons' mesh has 315 wavevectors, and a listed mode's share of the heat is that of all its equivalent wavevectors together. The modes nearest Γ also stand for the longer waves that the mesh misses, so their shares, and those of the lowest frequencies, depend on the mesh.", "Tunnelling between branches is in the conductivity, and is left out of the shares of the heat and of the medians.", "An element's sites are numbered in the order in which the structure lists them.", "The heat capacity and the diffusivity too are the vibrations' alone.", "Wavevectors q are in the reciprocal axes of the conventional cell.", "The remaining notes are on the crystal's structure and ground state.", "In our tests on oxides, the gap in r²SCAN with a U missed measured ones by 0.5 eV on average, and was about as often too wide as too narrow.", "r²SCAN+U can choose the wrong magnetic order, or give one to a crystal that really has none."], "structure": {"cell": {"a": 5.266, "b": 5.569, "c": 9.229, "beta": 124.71}, "sites": [["Y", "4e", 0.2683, 0.0682, 0.7498], ["Fe", "2a", 0, 0, 0], ["Cr", "2d", 0.5, 0, 0.5], ["O", "4e", 0.1419, 0.0392, 0.2523], ["O", "4e", 0.2513, 0.6948, 0.0563], ["O", "4e", 0.3671, 0.1991, 0.057]], "relaxed_in": "r²SCAN+U (U = 2.5 eV on Fe and 1 eV on Cr)", "starting_structure": "a calculated one from the Materials Project"}, "values": {"conductivity_W_per_m_K": 6.6, "conductivity_by_axis_W_per_m_K": {"a": 6.6, "b": 6.5, "c": 6.8}, "isotopically_pure_conductivity_W_per_m_K": 6.6, "conductivity_in_100_nm_grains_W_per_m_K": 4.3, "conductivity_by_axis_within_one_100_nm_grain_W_per_m_K": {"a": 4.2, "b": 4.1, "c": 4.4}, "frequency_below_which_heat_is_carried_in_100_nm_grains_cm-1": {"50%": 90, "90%": 268}, "percent_of_heat_by_the_lowest_three_branches_in_100_nm_grains": 64, "lattice_thermal_diffusivity_mm2_per_s": 2.3, "isochoric_heat_capacity_MJ_per_m3_K": 2.89, "heat_carriers": {"median_free_path_nm": 56, "median_speed_km_per_s": 3.7, "median_lifetime_ps": 12, "percent_of_heat_capacity_that_carries_half_the_heat": 0.39}, "frequency_below_which_heat_is_carried_cm-1": {"50%": 68, "90%": 215}, "percent_of_heat_by_frequency_cm-1": {"0 to 50": 24, "50 to 100": 51, "100 to 150": 9, "150 to 200": 5, "200 to 250": 4, "250 to 300": 3, "over 300": 4}, "percent_of_heat_by_branch": {"1": 24, "2": 24, "3": 30, "4": 3, "5": 1, "6": 1, "7 to 60": 18}, "modes_that_carry_the_most_heat": [{"branch": 3, "at": "q = (0, 1/7, 0)", "equivalent_wavevectors": 2, "frequency_cm-1": 64, "speed_km_per_s": 7.2, "lifetime_ps": 26, "percent_of_heat": 5.1}, {"branch": 3, "at": "q = (1/9, 0, −1/5)", "equivalent_wavevectors": 2, "frequency_cm-1": 59, "speed_km_per_s": 7.1, "lifetime_ps": 30, "percent_of_heat": 4.9}, {"branch": 3, "at": "q = (1/9, 0, 0)", "equivalent_wavevectors": 2, "frequency_cm-1": 62, "speed_km_per_s": 7.0, "lifetime_ps": 28, "percent_of_heat": 4.7}, {"branch": 3, "at": "q = (0, 1/7, 1/5)", "equivalent_wavevectors": 4, "frequency_cm-1": 94, "speed_km_per_s": 7.0, "lifetime_ps": 12, "percent_of_heat": 3.6}, {"branch": 3, "at": "q = (0, 0, 1/5)", "equivalent_wavevectors": 2, "frequency_cm-1": 64, "speed_km_per_s": 6.9, "lifetime_ps": 19, "percent_of_heat": 3.0}, {"branch": 3, "at": "q = (1/9, 1/7, −1/5)", "equivalent_wavevectors": 4, "frequency_cm-1": 88, "speed_km_per_s": 6.9, "lifetime_ps": 10, "percent_of_heat": 2.9}, {"branch": 3, "at": "q = (1/9, 1/7, 0)", "equivalent_wavevectors": 4, "frequency_cm-1": 90, "speed_km_per_s": 6.8, "lifetime_ps": 9.0, "percent_of_heat": 2.5}, {"branch": 2, "at": "q = (0, 1/7, 0)", "equivalent_wavevectors": 2, "frequency_cm-1": 39, "speed_km_per_s": 4.5, "lifetime_ps": 28, "percent_of_heat": 2.2}], "heat_capacity_weighted_anharmonic_linewidth_percent_of_frequency": 1.9, "cubic_forces_at_classical_thermal_displacements_percent_of_harmonic": 14, "four_phonon_percent_of_heat_carrying_phonons_scattering": 7, "tunnelling_percent_of_conductivity": 7}, "ground_state": {"method": "r²SCAN+U", "program": "dft", "energy_above_hull_meV_per_atom": 6, "magnetic_order": "ferrimagnetic"}, "notes_on_the_results": {"notes": ["The conductivity would be 7% higher without four-phonon scattering, and unchanged in the relaxation-time approximation.", "Our own correction for the longest sound waves, which phono3py's mesh samples poorly, gives 19% of the conductivity.", "The grains' walls are taken to scatter every phonon. The conductivity in grains includes 0.50 W/(m K) of tunnelling, which was calculated again with the walls' scattering added to the modes' widths. The values by axis within one grain include tunnelling.", "Tunnelling isn't calculated again for the mean values without four-phonon scattering and with one isotope of each element, but is held at 0.49 W/(m K).", "By the fitted force constants, the lowest optical mode at Γ is 104 cm⁻¹, with 68% of its kinetic energy on Y and 19% on O (10% on O2); and the lowest mode of the waves that double the cell, at q = (0, 0, 1/2), is 81 cm⁻¹, moving the atoms mostly along a, with 53% of its kinetic energy on Y, 22% on O, 14% on Fe and 10% on Cr. A mode can be low because its atoms are heavy, so these shares needn't show which atom is held most loosely.", "A separate calculation of its harmonic spectrum, by frozen waves, found no imaginary mode at its own wavevectors."]}, "run_times": {"this_property": ["Drawing of randomly displaced supercells: 2 s on 4 vCPUs (AMD EPYC).", "r²SCAN+U single point, 74 runs (spin-polarised): from 14 s (60 atoms, 12 k-points) to 1.9 min (100 atoms, 18 k-points) on 16 vCPUs, summing to 71 min.", "PBEsol+U single point (20 atoms, 48 k-points, spin-polarised): 24 s on 4 vCPUs (Intel Xeon).", "PBEsol+U single point (20 atoms, 200 k-points, spin-polarised): 18 s on 16 vCPUs (Intel Xeon).", "PBEsol+U relaxation (20 atoms, 48 k-points, spin-polarised, 5 steps): 16 s on 16 vCPUs (Intel Xeon).", "PBEsol+U single point with band energies, 3 runs (20 atoms, 200 k-points, spin-polarised): from 11 s (bands at 22 k-points) to 36 s (bands at 114 k-points) on 16 vCPUs, summing to 70 s.", "PBEsol+U DFPT permittivity and Born charges with their ground state (20 atoms, 72 k-points, further k-points of its own for the field's response, spin-polarised): 34 s on 16 vCPUs (AMD EPYC).", "phono3py and FourPhonon, phonon Boltzmann transport with three-phonon scattering and randomly sampled four-phonon processes, after a fit of force constants to given forces (20 atoms, 315 three-phonon q-points): 5.2 min on 16 vCPUs (AMD EPYC).", "Together these used 21 vCPU-hours."]}}